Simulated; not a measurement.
{"film": "amorphous Zr₂Al₂O₇", "guest": "Ir", "charge": "+1", "method": "Plane-wave PAW DFT in our DFT code, at Γ, in fixed periodic cells with one added atom of the guest. Many starts were proposed by a learned potential, and r²SCAN found every structure here, with a cutoff of 330 eV, coarse grids and a held total spin. Energies are single points at those structures, with a free spin and the program's search for lower electronic states, in r²SCAN, r²SCAN+rVV10 and PBEsol at 570 eV, and in HSE06 and DD-PBE0 at 510 eV. (The cutoffs are smooth, and the program's warnings quote their upper ends, 10% higher.) Another method may prefer another site, spin or path than r²SCAN's. DD-PBE0 is PBE0 with 1/ε∞ of exact exchange, here 0.26. A full shell with a wide gap was tested for a magnetic state only in r²SCAN. There is no spin–orbit coupling, and no thermal or zero-point term. A cell's highest filled and lowest empty Kohn–Sham levels are given where they lie at the guest, shifted for its images, which can put them outside the gap.", "cells": "The film is modelled by 6 periodic cells, with no surface, which were chosen from 8 for a low energy and a wide gap. First the learned potential PET-MAD-S 1.6 quenched them from the melt at a median rate of about 60 K/ps, with springs to keep hot anions from pairing. r²SCAN, in an earlier build of our DFT code, then aged each by keeping whichever of over 100 local disturbances lowered it, and r²SCAN+rVV10 relaxed it to zero stress. This record uses 2 of them.", "check_against_measurements": "This film and charge haven't been checked. In the method's main check, which it missed, singly charged ions' barriers in SiO₂ and As₂Se₃ were about a quarter too low. Six looser comparisons were from 56% too low to 31% too high, and four disputed or doubtful measurements were missed by factors of 2 to 9.", "known_errors": "Cells' barriers scatter by a median 21% of their mean. A missed chain leaves a barrier too high, and a missed site too low. Searched twice as hard from another seed, 11 barriers under 2.8 eV moved by a mean of 7% (37% at worst). Higher ones are usually too high: 11 moved by a mean of 12% (39% at worst), mostly downwards. The RPA, at r²SCAN's structures, differed from 113 full shells' barriers by a mean of 4%, and VASP's r²SCAN from 14 barriers by 1%. In cells four times as large, 9 barriers at charge +1 moved by a mean of 1.4%, and 3 other saddles weren't found again. Real films have rarer and deeper traps, and other defects, than a few small cells do.", "film_alone": {"atoms_in_a_cell": {"Al": 20, "O": 70, "Zr": 20}, "density_g_per_cm3": 4.74, "r²SCAN_permittivity_at_Γ_as_a_median_of_three_cells": {"static": 15.85, "optical": 3.91}, "gap_at_Γ_eV": {"r²SCAN": 4.27, "r²SCAN+rVV10": 4.26, "PBEsol": 3.74, "HSE06": 5.4, "DD-PBE0": 6.26}}, "definitions": "A cell's barrier is the highest top on the lowest chain of hops found that takes the guest from its lowest site to a site at least 10 Å away, and counts from the lowest site. The search, in r²SCAN, pulled the guest from the low sites in many directions, ran elastic bands between some of them, converged the saddles that mattered, and relaxed to both sides of each. The other methods were run only at the first site and r²SCAN's one or two highest tops, so they can miss their own highest. It's that atom's own barrier, with no field and no other defect. The charge is the whole cell's, and the barrier has no correction for its images. The film's strain energy is that of its atoms as they stand, with the guest taken away, over the untouched film. Its lasting change compares the last site with the first, each emptied and relaxed. Two of the film's atoms count as bonded up to 0.33 Å over their covalent radii's sum, unless both are Si, Ge, B or P and they share two or more N, O or C neighbours. A bond is listed as broken or made only if their distance also changes by over 0.5 Å, and a metal's contacts with metals, Si or Ge aren't listed.", "this_charge's_mean_energy_over_the_stablest_at_mid-gap_eV": {"r²SCAN": 0.0, "HSE06": 0.0}, "mean_barrier_eV": {"r²SCAN": 3.88, "r²SCAN+rVV10": 3.89, "PBEsol": 3.79, "HSE06": 3.92, "DD-PBE0": 3.94}, "methods_spread_percent_of_r²SCAN's": 4, "methods_agree_on_the_cells'_order": true, "rates": {"about": "log₁₀ of the rate a second of such a move, from each method's mean barrier, with an assumed prefactor of 10¹³ a second, no field, and the film and the charge unchanged. An error of 0.2 eV is 1.5 powers of ten at 400 °C.", "100 °C": {"r²SCAN": -39.4, "r²SCAN+rVV10": -39.5, "PBEsol": -38.2, "HSE06": -39.9, "DD-PBE0": -40.2, "r²SCAN's_slowest_and_fastest_cells": [-42.9, -35.8]}, "400 °C": {"r²SCAN": -16.0, "r²SCAN+rVV10": -16.1, "PBEsol": -15.4, "HSE06": -16.3, "DD-PBE0": -16.5, "r²SCAN's_slowest_and_fastest_cells": [-18.0, -14.1]}}, "by_cell": {"cell 1": {"search": "9 paths that a learned potential proposed, 220 pulls and 17 bands met 193 sites and 44 converged saddles, in 10,964 force calls, of which the last 4,771 gained little or nothing.", "barrier_eV": {"r²SCAN": 4.14, "r²SCAN+rVV10": 4.17, "PBEsol": 3.9, "HSE06": 4.12, "DD-PBE0": 4.14}, "r²SCAN": {"lowest_site": {"film's_bonds_changed": {"broken": {"Al–O": 1, "Zr–O": 1}, "made": {"Al–O": 1, "Zr–O": 1}}, "neighbours_Å": "O 2.04, O 2.05, O 2.05, O 2.10, Zr 2.64", "guest's_Bader_charge_e": 0.49, "cell's_moment_μB": 0, "highest_filled_level": {"over_the_film's_valence_edge_eV": 1.23, "share_on_the_guest": 0.72}, "film's_strain_energy_eV": 2.18, "atoms_within_3.6_Å_of_the_guest_xyz": "O 0.15 -0.50 1.97; O 0.22 0.70 -1.91; O -1.68 1.07 0.48; O 1.67 -1.25 -0.32; Al 1.41 -1.68 1.41; Zr -1.86 0.99 -1.59; O 2.46 1.33 -0.57; Zr -1.56 -1.82 1.54; O 0.42 2.80 0.90; Zr 0.92 2.63 -1.22; Al 1.05 2.02 2.31; O 0.30 -2.98 1.41; O -0.64 -3.07 -1.32; O -1.18 2.94 -1.25; O 0.35 -1.61 -3.05; O -3.18 -1.40 0.19; Al 1.14 -2.82 -1.85"}, "highest_top": {"distance_from_the_lowest_site_Å": 5.5, "film's_bonds_changed_since_then": {"broken": {"Al–O": 5, "Zr–O": 1}, "made": {"Al–O": 4, "Zr–O": 2}}, "neighbours_Å": "O 1.97, O 1.97, O 2.10, O 2.28, Al 2.34, Zr 2.59", "guest's_Bader_charge_e": 0.23, "cell's_moment_μB": 0, "highest_filled_level": {"over_the_film's_valence_edge_eV": 0.95, "share_on_the_guest": 0.48}, "lowest_empty_level": {"over_the_film's_valence_edge_eV": 2.12, "share_on_the_guest": 0.5}, "film's_strain_energy_eV": 4.75, "atoms_within_3.6_Å_of_the_guest_xyz": "O 0.76 -1.67 0.70; O -1.58 0.49 -1.07; O -0.08 2.09 0.19; O 0.70 -1.23 -1.79; Al 1.11 1.42 1.49; Zr -1.59 -2.04 -0.09; Zr 2.47 -1.00 -0.39; Al -1.03 2.21 -1.42; O 0.12 1.52 -2.65; O 2.66 0.36 1.53; O -1.76 0.25 2.79; Zr -0.69 -0.57 -3.27; O 3.19 0.90 -0.87; O -1.85 -2.02 -2.11; Al -1.16 -1.37 3.07"}, "hops": [{"top_eV": 2.12, "neighbours_at_the_top_Å": "O 2.01, O 2.08, O 2.15, O 2.44, Zr 2.50, O 2.54", "next_site_eV": 0.85, "neighbours_there_Å": "O 1.98, O 2.00, O 2.18, O 2.21, Zr 2.57", "guest_moves_Å": 1.5, "film's_largest_move_Å": 1.4, "lesser_sites_passed": 2}, {"top_eV": 2.84, "neighbours_at_the_top_Å": "O 1.83, O 1.87, Zr 2.61, Zr 3.02", "next_site_eV": 0.85, "neighbours_there_Å": "O 2.01, O 2.06, O 2.06, O 2.09, Zr 2.57, Zr 2.62", "guest_moves_Å": 3.5, "film's_largest_move_Å": 1.6, "lesser_sites_passed": 3}, {"top_eV": 2.74, "neighbours_at_the_top_Å": "O 2.06, O 2.07, O 2.10, O 2.30, O 2.30, Zr 2.69", "next_site_eV": 1.72, "neighbours_there_Å": "O 2.04, O 2.04, O 2.05, O 2.10, Zr 2.62, Zr 2.77", "guest_moves_Å": 1.1, "film's_largest_move_Å": 1.0, "lesser_sites_passed": 1}, {"top_eV": 4.14, "neighbours_at_the_top_Å": "O 1.97, O 1.97, O 2.10, O 2.28, Al 2.34, Zr 2.59", "next_site_eV": 1.48, "neighbours_there_Å": "O 1.99, O 2.07, O 2.08, O 2.12, Zr 2.72, Zr 2.79", "guest_moves_Å": 3.1, "film's_largest_move_Å": 1.4, "lesser_sites_passed": 4}, {"top_eV": 3.16, "neighbours_at_the_top_Å": "O 1.93, O 2.04, O 2.06, Al 2.40, Zr 2.94", "next_site_eV": 1.94, "neighbours_there_Å": "O 2.00, O 2.06, O 2.11, O 2.14, Al 2.50, Zr 2.56", "guest_moves_Å": 2.2, "film's_largest_move_Å": 1.3, "lesser_sites_passed": 2}, {"top_eV": 3.16, "neighbours_at_the_top_Å": "O 1.96, O 1.99, O 2.06, Zr 2.52, Zr 3.10", "next_site_eV": 2.57, "neighbours_there_Å": "O 2.03, O 2.04, O 2.09, O 2.12, Zr 2.41, Zr 3.18", "guest_moves_Å": 1.0, "film's_largest_move_Å": 0.9}], "film's_bonds_changed_at_the_end": {"broken": {"Al–O": 1, "Zr–O": 5}, "made": {"Al–O": 2, "Zr–O": 7}}, "lasting_change_in_the_film_eV": 0.85}}, "cell 2": {"search": "10 paths that a learned potential proposed, 258 pulls and 21 bands met 186 sites and 48 converged saddles, in 11,907 force calls, of which the last 5,267 gained little or nothing.", "barrier_eV": {"r²SCAN": 3.62, "r²SCAN+rVV10": 3.61, "PBEsol": 3.67, "HSE06": 3.73, "DD-PBE0": 3.73}, "r²SCAN": {"lowest_site": {"film's_bonds_changed": {"broken": {"Al–O": 1, "Zr–O": 1}, "made": {"Al–O": 1}}, "neighbours_Å": "O 2.03, O 2.04, O 2.04, O 2.07, Zr 2.73", "guest's_Bader_charge_e": 0.47, "cell's_moment_μB": 0, "highest_filled_level": {"over_the_film's_valence_edge_eV": 1.19, "share_on_the_guest": 0.61}, "film's_strain_energy_eV": 2.55, "atoms_within_3.6_Å_of_the_guest_xyz": "O 1.59 -0.63 -1.09; O -1.67 0.12 1.17; O 1.07 -0.34 1.71; O -0.86 0.25 -1.86; Zr 1.37 1.67 1.58; O 0.30 -2.62 0.48; Zr -1.76 -2.02 0.47; Al 1.84 -2.03 -0.08; Al 0.70 -0.22 -2.64; Zr -1.03 2.28 -1.22; O 0.48 3.00 0.12; O -1.59 -2.34 -1.68; O -0.26 2.00 2.70; O -3.25 -0.78 -0.74; Al -3.41 0.53 0.56; Al -1.85 0.98 2.86; O -3.04 1.84 -0.56"}, "highest_top": {"distance_from_the_lowest_site_Å": 6.4, "film's_bonds_changed_since_then": {"broken": {"Al–O": 1}, "made": {"Al–O": 1, "Zr–O": 1}}, "neighbours_Å": "O 1.99, O 2.02, Al 2.43, O 2.54, O 2.56, O 2.58, Zr 2.67", "guest's_Bader_charge_e": 0.38, "cell's_moment_μB": 0.0, "guest's_Hirshfeld_moment_μB": 0.01, "highest_filled_level": {"over_the_film's_valence_edge_eV": 1.2, "share_on_the_guest": 0.63}, "lowest_empty_level": {"over_the_film's_valence_edge_eV": 2.36, "share_on_the_guest": 0.61}, "film's_strain_energy_eV": 1.36, "atoms_within_3.6_Å_of_the_guest_xyz": "O 0.46 1.45 -1.29; O 1.39 -1.41 0.38; Al -1.87 0.54 1.45; O -2.43 0.64 -0.36; O -0.42 0.14 2.52; O -0.99 2.18 0.98; Zr -0.26 -0.07 -2.66; O -1.42 -1.56 -1.66; Al 2.56 -0.93 -0.91; O -2.23 -1.22 1.36; Zr 1.70 -0.43 2.38; O 1.59 -1.20 -2.42; O 3.00 0.74 -0.53; Al 0.55 2.54 1.87; O 2.09 1.61 2.05; Zr -0.46 3.43 -0.77; Zr -3.23 -1.40 -0.49; O -0.47 -3.44 0.94"}, "hops": [{"top_eV": 3.21, "neighbours_at_the_top_Å": "O 1.95, O 2.11, O 2.15, O 2.28, Zr 2.49, Zr 2.66", "next_site_eV": 1.27, "neighbours_there_Å": "O 2.04, O 2.08, O 2.13, O 2.16, Zr 2.56", "guest_moves_Å": 2.8, "film's_largest_move_Å": 0.6, "lesser_sites_passed": 2}, {"top_eV": 2.0, "neighbours_at_the_top_Å": "O 2.01, O 2.04, O 2.24, O 2.32, O 2.53, O 2.56, Zr 2.86", "next_site_eV": 1.23, "neighbours_there_Å": "O 1.98, O 2.04, O 2.06, O 2.08, Zr 2.60", "guest_moves_Å": 1.2, "film's_largest_move_Å": 0.7, "lesser_sites_passed": 1}, {"top_eV": 3.62, "neighbours_at_the_top_Å": "O 1.99, O 2.02, Al 2.43, O 2.54, O 2.56, O 2.58, Zr 2.67", "next_site_eV": 2.15, "neighbours_there_Å": "O 2.04, O 2.05, O 2.11, O 2.14, Al 2.35, Zr 2.67", "guest_moves_Å": 2.9, "film's_largest_move_Å": 0.6, "lesser_sites_passed": 4}, {"top_eV": 3.35, "neighbours_at_the_top_Å": "O 1.97, O 2.05, O 2.11, O 2.44, Al 2.44, O 2.60, Zr 2.92", "next_site_eV": 1.05, "neighbours_there_Å": "O 2.01, O 2.03, O 2.05, O 2.16", "guest_moves_Å": 1.4, "film's_largest_move_Å": 1.2, "lesser_sites_passed": 1}, {"top_eV": 2.35, "neighbours_at_the_top_Å": "O 1.99, O 2.02, O 2.20, O 2.27, O 2.33", "next_site_eV": 1.48, "neighbours_there_Å": "O 2.02, O 2.02, O 2.05, O 2.12, Zr 2.54", "guest_moves_Å": 1.3, "film's_largest_move_Å": 1.5, "lesser_sites_passed": 2}, {"top_eV": 2.57, "neighbours_at_the_top_Å": "O 2.00, O 2.05, O 2.13, O 2.26, Zr 2.52", "next_site_eV": 1.29, "neighbours_there_Å": "O 1.99, O 2.02, O 2.03, O 2.09", "guest_moves_Å": 2.6, "film's_largest_move_Å": 0.7, "lesser_sites_passed": 3}], "film's_bonds_changed_at_the_end": {"broken": {"Al–O": 2, "Zr–O": 4}, "made": {"Al–O": 3, "Zr–O": 4}}, "lasting_change_in_the_film_eV": 0.52}}}, "doubts": ["Some of these results are doubtful; see the notes after them."], "notes_on_the_results": {"doubts": ["In cell 1 the guest leaves the film damaged, so a lower way probably exists, which may be a collective one."]}, "run_times": ["further relaxations at one charge, in r²SCAN at the searches' cutoff, in our DFT code, 2 runs (111 atoms): 86 s each on one H100.", "a stretch of the search for hops, in r²SCAN at the searches' cutoff, in our DFT code, 4 runs (111 atoms): 468 to 722 s each on one H100.", "searches for saddles and their ends with a learned potential, and not DFT, 4 runs (111 atoms): 880 to 1,108 s each on one shared H100.", "saddles from proposed paths, in r²SCAN at the searches' cutoff, in our DFT code, 2 runs (111 atoms): 237 to 246 s each on one H100.", "bands that could complete a lower chain, in r²SCAN at the searches' cutoff, in our DFT code, 2 runs (111 atoms): 34 to 106 s each on one H100.", "single points in r²SCAN, with the search for lower states, in our DFT code, 8 runs (110 to 111 atoms): 103 to 937 s each on 8 vCPUs (AMD EPYC 9755).", "single points in r²SCAN, then r²SCAN+rVV10, then PBEsol, with the search for lower states, in our DFT code, 4 runs (111 atoms): 147 to 728 s each on 8 vCPUs (AMD EPYC 9755).", "single points in HSE06, then DD-PBE0, with the search for lower states, in our DFT code, 4 runs (111 atoms): 32 to 85 s each on one H100.", "relaxations of the film with the guest taken out, in r²SCAN at the searches' cutoff, in our DFT code, 2 runs (110 atoms): 283 to 365 s each on 4 vCPUs (AMD EPYC 9755)."]}